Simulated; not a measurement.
{"formula": "CoGeF6", "space_group": "R-3", "property": "dielectric response", "method": {"name": "r²SCAN+U (U = 2.3 eV on Co) finite displacements for the vibrations and the Born charges, by forces and Berry phases, and HSE06 perturbation theory for the electronic permittivity, at 0 K, in its magnetic order", "program": "dft", "known_error": "In our tests of this method on magnetic insulators in which HSE06 gave a value, most of them with a U, the electronic permittivity was typically 5% from the measured one (12 crystals, whose mean errors reached 10%), and the static one typically 7% (15, many measured at room temperature, whose mean errors reached 21%)."}, "notes": ["Perturbation theory here doesn't take r²SCAN with spin, so the electronic permittivity is HSE06's, on the same structure.", "The indices and the reflectance, at normal incidence, hold well below the gap and above the vibrations, and the polarisability is by Clausius and Mossotti's relation. A single permittivity is a mean over directions, and the single index and the reflectance follow from the mean electronic permittivity. The principal indices are listed lowest first, and the birefringence is their spread.", "Tensors have x along a and y in the plane of a and b, and a Born tensor is that of the atom at its site's listed position, with a row for each direction of the field.", "The listed frequencies are harmonic, at Γ and transverse, with each degenerate set given once. Stability away from Γ wasn't calculated.", "The remaining notes are on the crystal's structure and ground state.", "In our tests on five chlorides and bromides, the gap in r²SCAN with a U was up to 1.5 eV too narrow. We have tested no fluoride, whose gap may be several eV too narrow.", "r²SCAN+U can choose the wrong magnetic order, or give one to a crystal that really has none."], "structure": {"cell": {"a": 4.989, "c": 13.224}, "sites": [["Co", "3a", 0, 0, 0], ["Ge", "3b", 0, 0, 0.5], ["F", "18f", 0.0256, 0.386, 0.2452]], "relaxed_in": "r²SCAN+U (U = 2.3 eV on Co)", "starting_structure": "a calculated one, made by putting other elements into a structure from the Materials Project or the Crystallography Open Database and relaxing it with the learned potential PET-OMat"}, "values": {"static_permittivity": 5.22, "electronic_permittivity": 2.19, "ionic_permittivity": 3.03, "refractive_index": 1.48, "principal_refractive_indices": [1.478, 1.478, 1.486], "birefringence": 0.008, "reflectance_below_the_gap": 0.038, "electronic_polarisability_Å3_per_formula_unit": 6.45, "static_permittivity_tensor": [[4.78, 0, 0], [0, 4.78, 0], [0, 0, 6.09]], "electronic_permittivity_tensor": [[2.18, 0, 0], [0, 2.18, 0], [0, 0, 2.21]], "born_charges_e": [{"site": "Co", "mean": 2.34, "tensor": [[2.28, -0.2, 0], [0.2, 2.28, 0], [0, 0, 2.46]]}, {"site": "Ge", "mean": 3.82, "tensor": [[3.78, 0.33, 0], [-0.33, 3.78, 0], [0, 0, 3.89]]}, {"site": "F", "mean": -1.03, "tensor": [[-1.12, -0.31, 0.41], [-0.27, -0.9, 0.29], [0.42, 0.29, -1.06]]}], "infrared_active_frequencies_cm-1": [179, 191, 238, 278, 349, 370, 592, 598], "permittivity_that_each_adds": [0.72, 0.41, 0.53, 0.34, 0.0, 0.42, 0.22, 0.37], "other_optical_frequencies_cm-1": [137, 213, 324, 342, 467, 656], "highest_polar_longitudinal_frequency_cm-1": 691}, "ground_state": {"method": "r²SCAN+U", "program": "dft", "energy_above_hull_meV_per_atom": 0, "magnetic_order": "antiferromagnetic"}, "notes_on_the_results": {"notes": ["Of the 3.03 that the ions add to the mean permittivity, 0.72 comes from the vibration at 179 cm⁻¹ (kinetic energy 52% Co and 48% F), 0.53 from that at 238 cm⁻¹ (46% F, 38% Co and 17% Ge) and 0.42 from that at 370 cm⁻¹ (48% F, 35% Ge and 17% Co). The polar vibrations' mean frequency, weighted by what each adds and taken over inverse squares, is 240 cm⁻¹.", "The lowest optical vibration's kinetic energy is 100% F, and the highest one's 100% F.", "The structure's symmetry forbids piezoelectricity.", "For comparison, the crystal was relaxed again and calculated wholly in PBEsol, with a U of 3.32 eV on Co. Its volume there is 2.1% larger. Its gap on the k-mesh is then 3.45 eV. That gives a mean electronic permittivity of 2.42 and a static one of 5.76, with the lowest vibration at 123 cm⁻¹. That relaxation, and any run in PBEsol with phonons or Berry phases, count in this record's times, but not in its values."]}, "run_times": {"this_property": ["r²SCAN+U finite-difference Γ-point phonons with their ground state (16 atoms, 49 k-points, spin-polarised): 90 s on 16 vCPUs (AMD EPYC).", "r²SCAN+U single point with Berry-phase polarisation (16 atoms, 5×5×5 k-mesh, spin-polarised): 18 s on 4 vCPUs (AMD EPYC).", "r²SCAN+U single point with Berry-phase polarisation, 8 runs (16 atoms, 5×5×5 k-mesh, spin-polarised): 26 to 36 s each on 16 vCPUs (AMD EPYC), summing to 4.0 min.", "HSE06 single point (16 atoms, 16 k-points, spin-polarised): 34 s on 16 vCPUs (AMD EPYC).", "HSE06 DFPT permittivity and Born charges with their ground state (16 atoms, 16 k-points, further k-points of its own for the field's response, spin-polarised): 86 s on 16 vCPUs (AMD EPYC).", "PBEsol+U single point, 4 runs (16 atoms, spin-polarised): from 5 s (49 k-points) to 8 s (32 k-points, light settings) on 4 vCPUs (AMD EPYC), summing to 28 s.", "PBEsol+U single point (16 atoms, 242 k-points, spin-polarised): 9 s on 16 vCPUs (AMD EPYC).", "PBEsol+U search for the lowest filling of the orbitals, 2 runs (16 atoms, 16 k-points, spin-polarised, light settings): 4 to 24 s each on 4 vCPUs (AMD EPYC).", "PBEsol+U relaxation (16 atoms, 49 k-points, spin-polarised, 7 steps): 14 s on 4 vCPUs (AMD EPYC).", "PBEsol+U single point with band energies, 2 runs (16 atoms, 242 k-points, spin-polarised): 9 s (bands at 10 k-points) and 10 s (bands at 47 k-points) on 16 vCPUs (AMD EPYC).", "PBEsol+U DFPT Γ-point phonons, permittivity and Born charges with their ground state (16 atoms, 49 k-points, spin-polarised): 3.4 min on 16 vCPUs (AMD EPYC).", "Together these used 3.1 vCPU-hours."]}}